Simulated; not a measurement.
{"series": "XPS shifts: single H atoms in oxygen vacancies in amorphous In–Ga–Zn oxide (In:Ga:Zn = 5:1:3)", "what_changes": "the site", "about": "These values are gathered from the members' own records, and the series may have further members that aren't given here. A pair of members is compared in the methods that have both. The methods disagree on it if two put it in opposite orders, each by more than any stated margin, and it's otherwise too close to tell if one is within that margin. Signs are counted likewise. A percentage is null where the mean size is within the margin. Agreement between methods doesn't show that they're right.", "quantities": [{"quantity": "the change from the perfect film in the mean initial-state shift of the O within 4 Å of the defect at charge −1 (with two electrons trapped on metals), in eV", "methods_and_checks": ["Plane-wave PAW DFT in VASP 6.6.1, with the potentials In_d, Ga_d_GW, Zn, O and H, at 450 eV, in a periodic amorphous cell of about 72 metal atoms, made self-consistent at the one k-point (¼, ¼, ¼). Each run begins with a rough one in PBEsol, which in a charged cell gives a BRMIX warning, as it starts from neutral atoms. Every run is a single point at a structure that r²SCAN relaxed in our DFT code, in a cell that a learned potential had quenched. A defect's structure is a minimum from a search about one site. It needn't be the lowest there, nor its charge the stable one. The cell has one defect for about 100 O, and a uniform background cancels any charge. Its O are matched to the perfect film's by the least movement, which also names any vacant site, and a distance from the defect is from the nearest of that site and its H. r²SCAN and LAK are meta-GGAs, and HSE06 is a screened hybrid. A shift is a core electron's binding energy, as XPS sees it, less its element's mean in the perfect cell. An initial-state shift has no hole, and is that of the depth of r²SCAN's 1s level, for the metals too. A shift with the hole comes from the cost in total energy of taking an electron from one atom's O 1s, In 3d, Ga 2p or Zn 2p shell and out of the cell, while the valence electrons relax, without spin, and the atoms and the other core electrons are held. That cost less the 1s level's depth is set against its mean over eight O, or two atoms of that metal, drawn at random from the perfect cell, and the difference is added to the initial-state shift. A defect's cell is aligned with the perfect one on the levels of the half of the atoms that lie furthest from the defect. The atoms described are any hydroxyl's O, the nearest metal to any H on metal and, where electrons are trapped, the nearby metal or pair of metals whose spheres gain most s electrons in r²SCAN. Beside an H, those must also match the metals that hold the electrons in our DFT code. If that leaves no O or no metal, the most changed one is added, which is that within 4 Å whose 1s level the defect moves most, up or down. In, Ga and Zn count as bonded to O within 2.65, 2.35 and 2.5 Å, and to H within 2.45, 2.2 and 2.25, and H to O within 1.3. An initial-state shift can have the wrong sign beside a defect: in our first 450 or so defects, r²SCAN's hole added 0.4 to 1.0 eV at a hydroxyl, and took 0.3 to 1.0 eV from a metal with trapped electrons, 0.2 ± 0.1 from a hydride's metal and 0.1 ± 0.2 from an O beside a vacancy. Beside a charged defect that was alone, with no free carriers, the shifts would be roughly 0.2 eV higher for each positive charge and lower for each negative one, which can be 100% of them, and that isn't added. The few drawn atoms leave the zero of the shifts with a hole unsure by about 0.04 eV, or 8% of a shift of 0.5 eV. In five defects' cells, a cutoff of 600 eV or four k-points moved r²SCAN's shifts by at most 0.01 eV, or 2% of their mean size. Between gases, such shifts were within about 5% of those of PySCF with all electrons, though each metal had only two or three gases. No larger cell was tried, and no second code has repeated a film. Against hydroxyls' measured O 1s shifts in eight crystalline hydroxides and oxyhydroxides, r²SCAN's were 14% (0.16 eV) off on average, mostly too small, which passes our bar of 25%. LAK's and HSE06's were 12% off. In amorphous InGaZnO₄, ZnGa₂O₄ and ZnAl₂O₄, seven separations of O 1s from a metal's line, less the same in that metal's own oxide, were 92% (0.23 eV) off in r²SCAN, which misses that bar, though the sources themselves scatter by 0.1 to 0.3 eV. The shifts of metal–metal bonds in GaSe and InSe had the right sign and were 33% too small, but are too few for a test. No shift at a vacancy or a hydride was checked."], "members": [{"member": "cell 1, site 108", "note": "Its form is shallow in r²SCAN, and may ionise in a larger cell. Its form lies over another that a wider search found at its site. Its form is of a sort that in HSE06 is almost never as stable as charge +1, except in Ga-rich films with no In.", "r²SCAN": -0.17}, {"member": "cell 1, site 108, from a later search", "note": "Its form is shallow in r²SCAN, and may ionise in a larger cell. Its form lies over another that a wider search found at its site. Its form is of a sort that in HSE06 is almost never as stable as charge +1, except in Ga-rich films with no In.", "r²SCAN": -0.12}, {"member": "cell 2, site 135", "note": "Its form is shallow in r²SCAN, and may ionise in a larger cell. Its form lies over another that a wider search found at its site. Its form is of a sort that in HSE06 is almost never as stable as charge +1, except in Ga-rich films with no In.", "r²SCAN": -0.04}, {"member": "cell 2, site 151", "note": "Its form is of a sort that in HSE06 is almost never as stable as charge +1, except in Ga-rich films with no In.", "r²SCAN": -0.05}, {"member": "cell 2, site 94", "note": "Its form is shallow in r²SCAN, and may ionise in a larger cell. Its form lies over another that a wider search found at its site. Its form is of a sort that in HSE06 is almost never as stable as charge +1, except in Ga-rich films with no In.", "r²SCAN": -0.08}, {"member": "cell 2, site 94, from a later search", "note": "Its form is shallow in r²SCAN, and may ionise in a larger cell. Its form lies over another that a wider search found at its site. Its form is of a sort that in HSE06 is almost never as stable as charge +1, except in Ga-rich films with no In.", "r²SCAN": -0.09}, {"member": "cell 3, site 105", "note": "Its form is shallow in r²SCAN, and may ionise in a larger cell. Its form lies over another that a wider search found at its site. Its form is of a sort that in HSE06 is almost never as stable as charge +1, except in Ga-rich films with no In.", "r²SCAN": -0.12}, {"member": "cell 3, site 105, from a later search", "note": "Its form is shallow in r²SCAN, and may ionise in a larger cell. Its form is of a sort that in HSE06 is almost never as stable as charge +1, except in Ga-rich films with no In."}, {"member": "cell 3, site 114", "note": "Its form is shallow in r²SCAN, and may ionise in a larger cell. Its form lies over another that a wider search found at its site. Its form is of a sort that in HSE06 is almost never as stable as charge +1, except in Ga-rich films with no In.", "r²SCAN": -0.18}, {"member": "cell 3, site 114, from a later search", "note": "Its form is shallow in r²SCAN, and may ionise in a larger cell. Its form lies over another that a wider search found at its site. Its form is of a sort that in HSE06 is almost never as stable as charge +1, except in Ga-rich films with no In.", "r²SCAN": -0.06}, {"member": "cell 4, site 101", "note": "Its form is shallow in r²SCAN, and may ionise in a larger cell. Its form lies over another that a wider search found at its site. Its form is of a sort that in HSE06 is almost never as stable as charge +1, except in Ga-rich films with no In.", "r²SCAN": -0.11}, {"member": "cell 4, site 101, from a later search", "note": "Its form is shallow in r²SCAN, and may ionise in a larger cell. Its form lies over another that a wider search found at its site. Its form is of a sort that in HSE06 is almost never as stable as charge +1, except in Ga-rich films with no In.", "r²SCAN": -0.17}, {"member": "cell 4, site 110", "note": "Its form is of a sort that in HSE06 is almost never as stable as charge +1, except in Ga-rich films with no In."}, {"member": "cell 5, site 82", "note": "Its form is shallow in r²SCAN, and may ionise in a larger cell. Its form is of a sort that in HSE06 is almost never as stable as charge +1, except in Ga-rich films with no In.", "r²SCAN": -0.05}, {"member": "cell 5, site 83", "note": "Its form is shallow in r²SCAN, and may ionise in a larger cell. Its form lies over another that a wider search found at its site. Its form is of a sort that in HSE06 is almost never as stable as charge +1, except in Ga-rich films with no In.", "r²SCAN": -0.27}, {"member": "cell 5, site 89", "note": "Its form is shallow in r²SCAN, and may ionise in a larger cell. Its form lies over another that a wider search found at its site. Its form is of a sort that in HSE06 is almost never as stable as charge +1, except in Ga-rich films with no In.", "r²SCAN": 0.03}, {"member": "cell 6, site 143", "note": "Its form is shallow in r²SCAN, and may ionise in a larger cell. Its form lies over another that a wider search found at its site. Its form is of a sort that in HSE06 is almost never as stable as charge +1, except in Ga-rich films with no In.", "r²SCAN": -0.06}, {"member": "cell 6, site 143, from a later search", "note": "Its form is of a sort that in HSE06 is almost never as stable as charge +1, except in Ga-rich films with no In.", "r²SCAN": 0.07}]}, {"quantity": "the change from the perfect film in the number of the cell's O with an initial-state shift of over +0.8 eV at charge −1 (with two electrons trapped on metals)", "methods_and_checks": ["Plane-wave PAW DFT in VASP 6.6.1, with the potentials In_d, Ga_d_GW, Zn, O and H, at 450 eV, in a periodic amorphous cell of about 72 metal atoms, made self-consistent at the one k-point (¼, ¼, ¼). Each run begins with a rough one in PBEsol, which in a charged cell gives a BRMIX warning, as it starts from neutral atoms. Every run is a single point at a structure that r²SCAN relaxed in our DFT code, in a cell that a learned potential had quenched. A defect's structure is a minimum from a search about one site. It needn't be the lowest there, nor its charge the stable one. The cell has one defect for about 100 O, and a uniform background cancels any charge. Its O are matched to the perfect film's by the least movement, which also names any vacant site, and a distance from the defect is from the nearest of that site and its H. r²SCAN and LAK are meta-GGAs, and HSE06 is a screened hybrid. A shift is a core electron's binding energy, as XPS sees it, less its element's mean in the perfect cell. An initial-state shift has no hole, and is that of the depth of r²SCAN's 1s level, for the metals too. A shift with the hole comes from the cost in total energy of taking an electron from one atom's O 1s, In 3d, Ga 2p or Zn 2p shell and out of the cell, while the valence electrons relax, without spin, and the atoms and the other core electrons are held. That cost less the 1s level's depth is set against its mean over eight O, or two atoms of that metal, drawn at random from the perfect cell, and the difference is added to the initial-state shift. A defect's cell is aligned with the perfect one on the levels of the half of the atoms that lie furthest from the defect. The atoms described are any hydroxyl's O, the nearest metal to any H on metal and, where electrons are trapped, the nearby metal or pair of metals whose spheres gain most s electrons in r²SCAN. Beside an H, those must also match the metals that hold the electrons in our DFT code. If that leaves no O or no metal, the most changed one is added, which is that within 4 Å whose 1s level the defect moves most, up or down. In, Ga and Zn count as bonded to O within 2.65, 2.35 and 2.5 Å, and to H within 2.45, 2.2 and 2.25, and H to O within 1.3. An initial-state shift can have the wrong sign beside a defect: in our first 450 or so defects, r²SCAN's hole added 0.4 to 1.0 eV at a hydroxyl, and took 0.3 to 1.0 eV from a metal with trapped electrons, 0.2 ± 0.1 from a hydride's metal and 0.1 ± 0.2 from an O beside a vacancy. Beside a charged defect that was alone, with no free carriers, the shifts would be roughly 0.2 eV higher for each positive charge and lower for each negative one, which can be 100% of them, and that isn't added. The few drawn atoms leave the zero of the shifts with a hole unsure by about 0.04 eV, or 8% of a shift of 0.5 eV. In five defects' cells, a cutoff of 600 eV or four k-points moved r²SCAN's shifts by at most 0.01 eV, or 2% of their mean size. Between gases, such shifts were within about 5% of those of PySCF with all electrons, though each metal had only two or three gases. No larger cell was tried, and no second code has repeated a film. Against hydroxyls' measured O 1s shifts in eight crystalline hydroxides and oxyhydroxides, r²SCAN's were 14% (0.16 eV) off on average, mostly too small, which passes our bar of 25%. LAK's and HSE06's were 12% off. In amorphous InGaZnO₄, ZnGa₂O₄ and ZnAl₂O₄, seven separations of O 1s from a metal's line, less the same in that metal's own oxide, were 92% (0.23 eV) off in r²SCAN, which misses that bar, though the sources themselves scatter by 0.1 to 0.3 eV. The shifts of metal–metal bonds in GaSe and InSe had the right sign and were 33% too small, but are too few for a test. No shift at a vacancy or a hydride was checked."], "members": [{"member": "cell 1, site 108", "note": "Its form is shallow in r²SCAN, and may ionise in a larger cell. Its form lies over another that a wider search found at its site. Its form is of a sort that in HSE06 is almost never as stable as charge +1, except in Ga-rich films with no In.", "r²SCAN": 1.0}, {"member": "cell 1, site 108, from a later search", "note": "Its form is shallow in r²SCAN, and may ionise in a larger cell. Its form lies over another that a wider search found at its site. Its form is of a sort that in HSE06 is almost never as stable as charge +1, except in Ga-rich films with no In.", "r²SCAN": 0.0}, {"member": "cell 2, site 135", "note": "Its form is shallow in r²SCAN, and may ionise in a larger cell. Its form lies over another that a wider search found at its site. Its form is of a sort that in HSE06 is almost never as stable as charge +1, except in Ga-rich films with no In.", "r²SCAN": 0.0}, {"member": "cell 2, site 151", "note": "Its form is of a sort that in HSE06 is almost never as stable as charge +1, except in Ga-rich films with no In.", "r²SCAN": 0.0}, {"member": "cell 2, site 94", "note": "Its form is shallow in r²SCAN, and may ionise in a larger cell. Its form lies over another that a wider search found at its site. Its form is of a sort that in HSE06 is almost never as stable as charge +1, except in Ga-rich films with no In.", "r²SCAN": 0.0}, {"member": "cell 2, site 94, from a later search", "note": "Its form is shallow in r²SCAN, and may ionise in a larger cell. Its form lies over another that a wider search found at its site. Its form is of a sort that in HSE06 is almost never as stable as charge +1, except in Ga-rich films with no In.", "r²SCAN": 0.0}, {"member": "cell 3, site 105", "note": "Its form is shallow in r²SCAN, and may ionise in a larger cell. Its form lies over another that a wider search found at its site. Its form is of a sort that in HSE06 is almost never as stable as charge +1, except in Ga-rich films with no In.", "r²SCAN": 1.0}, {"member": "cell 3, site 105, from a later search", "note": "Its form is shallow in r²SCAN, and may ionise in a larger cell. Its form is of a sort that in HSE06 is almost never as stable as charge +1, except in Ga-rich films with no In.", "r²SCAN": 0.0}, {"member": "cell 3, site 114", "note": "Its form is shallow in r²SCAN, and may ionise in a larger cell. Its form lies over another that a wider search found at its site. Its form is of a sort that in HSE06 is almost never as stable as charge +1, except in Ga-rich films with no In.", "r²SCAN": 0.0}, {"member": "cell 3, site 114, from a later search", "note": "Its form is shallow in r²SCAN, and may ionise in a larger cell. Its form lies over another that a wider search found at its site. Its form is of a sort that in HSE06 is almost never as stable as charge +1, except in Ga-rich films with no In.", "r²SCAN": 1.0}, {"member": "cell 4, site 101", "note": "Its form is shallow in r²SCAN, and may ionise in a larger cell. Its form lies over another that a wider search found at its site. Its form is of a sort that in HSE06 is almost never as stable as charge +1, except in Ga-rich films with no In.", "r²SCAN": 0.0}, {"member": "cell 4, site 101, from a later search", "note": "Its form is shallow in r²SCAN, and may ionise in a larger cell. Its form lies over another that a wider search found at its site. Its form is of a sort that in HSE06 is almost never as stable as charge +1, except in Ga-rich films with no In.", "r²SCAN": 0.0}, {"member": "cell 4, site 110", "note": "Its form is of a sort that in HSE06 is almost never as stable as charge +1, except in Ga-rich films with no In.", "r²SCAN": 0.0}, {"member": "cell 5, site 82", "note": "Its form is shallow in r²SCAN, and may ionise in a larger cell. Its form is of a sort that in HSE06 is almost never as stable as charge +1, except in Ga-rich films with no In.", "r²SCAN": 0.0}, {"member": "cell 5, site 83", "note": "Its form is shallow in r²SCAN, and may ionise in a larger cell. Its form lies over another that a wider search found at its site. Its form is of a sort that in HSE06 is almost never as stable as charge +1, except in Ga-rich films with no In.", "r²SCAN": -1.0}, {"member": "cell 5, site 89", "note": "Its form is shallow in r²SCAN, and may ionise in a larger cell. Its form lies over another that a wider search found at its site. Its form is of a sort that in HSE06 is almost never as stable as charge +1, except in Ga-rich films with no In.", "r²SCAN": 0.0}, {"member": "cell 6, site 143", "note": "Its form is shallow in r²SCAN, and may ionise in a larger cell. Its form lies over another that a wider search found at its site. Its form is of a sort that in HSE06 is almost never as stable as charge +1, except in Ga-rich films with no In.", "r²SCAN": 0.0}, {"member": "cell 6, site 143, from a later search", "note": "Its form is of a sort that in HSE06 is almost never as stable as charge +1, except in Ga-rich films with no In.", "r²SCAN": 0.0}]}, {"quantity": "the change from the perfect film in the mean initial-state shift of the O within 4 Å of the defect at charge +1, in eV", "methods_and_checks": ["Plane-wave PAW DFT in VASP 6.6.1, with the potentials In_d, Ga_d_GW, Zn, O and H, at 450 eV, in a periodic amorphous cell of about 72 metal atoms, made self-consistent at the one k-point (¼, ¼, ¼). Each run begins with a rough one in PBEsol, which in a charged cell gives a BRMIX warning, as it starts from neutral atoms. Every run is a single point at a structure that r²SCAN relaxed in our DFT code, in a cell that a learned potential had quenched. A defect's structure is a minimum from a search about one site. It needn't be the lowest there, nor its charge the stable one. The cell has one defect for about 100 O, and a uniform background cancels any charge. Its O are matched to the perfect film's by the least movement, which also names any vacant site, and a distance from the defect is from the nearest of that site and its H. r²SCAN and LAK are meta-GGAs, and HSE06 is a screened hybrid. A shift is a core electron's binding energy, as XPS sees it, less its element's mean in the perfect cell. An initial-state shift has no hole, and is that of the depth of r²SCAN's 1s level, for the metals too. A shift with the hole comes from the cost in total energy of taking an electron from one atom's O 1s, In 3d, Ga 2p or Zn 2p shell and out of the cell, while the valence electrons relax, without spin, and the atoms and the other core electrons are held. That cost less the 1s level's depth is set against its mean over eight O, or two atoms of that metal, drawn at random from the perfect cell, and the difference is added to the initial-state shift. A defect's cell is aligned with the perfect one on the levels of the half of the atoms that lie furthest from the defect. The atoms described are any hydroxyl's O, the nearest metal to any H on metal and, where electrons are trapped, the nearby metal or pair of metals whose spheres gain most s electrons in r²SCAN. Beside an H, those must also match the metals that hold the electrons in our DFT code. If that leaves no O or no metal, the most changed one is added, which is that within 4 Å whose 1s level the defect moves most, up or down. In, Ga and Zn count as bonded to O within 2.65, 2.35 and 2.5 Å, and to H within 2.45, 2.2 and 2.25, and H to O within 1.3. An initial-state shift can have the wrong sign beside a defect: in our first 450 or so defects, r²SCAN's hole added 0.4 to 1.0 eV at a hydroxyl, and took 0.3 to 1.0 eV from a metal with trapped electrons, 0.2 ± 0.1 from a hydride's metal and 0.1 ± 0.2 from an O beside a vacancy. Beside a charged defect that was alone, with no free carriers, the shifts would be roughly 0.2 eV higher for each positive charge and lower for each negative one, which can be 100% of them, and that isn't added. The few drawn atoms leave the zero of the shifts with a hole unsure by about 0.04 eV, or 8% of a shift of 0.5 eV. In five defects' cells, a cutoff of 600 eV or four k-points moved r²SCAN's shifts by at most 0.01 eV, or 2% of their mean size. Between gases, such shifts were within about 5% of those of PySCF with all electrons, though each metal had only two or three gases. No larger cell was tried, and no second code has repeated a film. Against hydroxyls' measured O 1s shifts in eight crystalline hydroxides and oxyhydroxides, r²SCAN's were 14% (0.16 eV) off on average, mostly too small, which passes our bar of 25%. LAK's and HSE06's were 12% off. In amorphous InGaZnO₄, ZnGa₂O₄ and ZnAl₂O₄, seven separations of O 1s from a metal's line, less the same in that metal's own oxide, were 92% (0.23 eV) off in r²SCAN, which misses that bar, though the sources themselves scatter by 0.1 to 0.3 eV. The shifts of metal–metal bonds in GaSe and InSe had the right sign and were 33% too small, but are too few for a test. No shift at a vacancy or a hydride was checked."], "members": [{"member": "cell 1, site 108", "r²SCAN": 0.1}, {"member": "cell 1, site 118", "r²SCAN": 0.16}, {"member": "cell 1, site 163", "r²SCAN": 0.07}, {"member": "cell 2, site 135", "r²SCAN": 0.03}, {"member": "cell 2, site 151", "r²SCAN": 0.16}, {"member": "cell 2, site 94", "note": "Its form relaxes to another structure in HSE06.", "r²SCAN": 0.03}, {"member": "cell 3, site 105"}, {"member": "cell 3, site 114", "r²SCAN": 0.09}, {"member": "cell 3, site 164", "r²SCAN": 0.18}, {"member": "cell 4, site 101", "note": "Its form relaxes to another structure in HSE06.", "r²SCAN": 0.11}, {"member": "cell 4, site 110", "note": "Its form leaves a lasting rearrangement of the film.", "r²SCAN": -0.11}, {"member": "cell 4, site 84", "note": "Its form leaves a lasting rearrangement of the film.", "r²SCAN": -0.06}, {"member": "cell 5, site 82", "r²SCAN": 0.06}, {"member": "cell 5, site 83"}, {"member": "cell 5, site 89", "r²SCAN": -0.02}, {"member": "cell 6, site 122", "r²SCAN": 0.09}, {"member": "cell 6, site 143", "r²SCAN": 0.07}, {"member": "cell 6, site 78", "r²SCAN": 0.1}]}, {"quantity": "the change from the perfect film in the number of the cell's O with an initial-state shift of over +0.8 eV at charge +1", "methods_and_checks": ["Plane-wave PAW DFT in VASP 6.6.1, with the potentials In_d, Ga_d_GW, Zn, O and H, at 450 eV, in a periodic amorphous cell of about 72 metal atoms, made self-consistent at the one k-point (¼, ¼, ¼). Each run begins with a rough one in PBEsol, which in a charged cell gives a BRMIX warning, as it starts from neutral atoms. Every run is a single point at a structure that r²SCAN relaxed in our DFT code, in a cell that a learned potential had quenched. A defect's structure is a minimum from a search about one site. It needn't be the lowest there, nor its charge the stable one. The cell has one defect for about 100 O, and a uniform background cancels any charge. Its O are matched to the perfect film's by the least movement, which also names any vacant site, and a distance from the defect is from the nearest of that site and its H. r²SCAN and LAK are meta-GGAs, and HSE06 is a screened hybrid. A shift is a core electron's binding energy, as XPS sees it, less its element's mean in the perfect cell. An initial-state shift has no hole, and is that of the depth of r²SCAN's 1s level, for the metals too. A shift with the hole comes from the cost in total energy of taking an electron from one atom's O 1s, In 3d, Ga 2p or Zn 2p shell and out of the cell, while the valence electrons relax, without spin, and the atoms and the other core electrons are held. That cost less the 1s level's depth is set against its mean over eight O, or two atoms of that metal, drawn at random from the perfect cell, and the difference is added to the initial-state shift. A defect's cell is aligned with the perfect one on the levels of the half of the atoms that lie furthest from the defect. The atoms described are any hydroxyl's O, the nearest metal to any H on metal and, where electrons are trapped, the nearby metal or pair of metals whose spheres gain most s electrons in r²SCAN. Beside an H, those must also match the metals that hold the electrons in our DFT code. If that leaves no O or no metal, the most changed one is added, which is that within 4 Å whose 1s level the defect moves most, up or down. In, Ga and Zn count as bonded to O within 2.65, 2.35 and 2.5 Å, and to H within 2.45, 2.2 and 2.25, and H to O within 1.3. An initial-state shift can have the wrong sign beside a defect: in our first 450 or so defects, r²SCAN's hole added 0.4 to 1.0 eV at a hydroxyl, and took 0.3 to 1.0 eV from a metal with trapped electrons, 0.2 ± 0.1 from a hydride's metal and 0.1 ± 0.2 from an O beside a vacancy. Beside a charged defect that was alone, with no free carriers, the shifts would be roughly 0.2 eV higher for each positive charge and lower for each negative one, which can be 100% of them, and that isn't added. The few drawn atoms leave the zero of the shifts with a hole unsure by about 0.04 eV, or 8% of a shift of 0.5 eV. In five defects' cells, a cutoff of 600 eV or four k-points moved r²SCAN's shifts by at most 0.01 eV, or 2% of their mean size. Between gases, such shifts were within about 5% of those of PySCF with all electrons, though each metal had only two or three gases. No larger cell was tried, and no second code has repeated a film. Against hydroxyls' measured O 1s shifts in eight crystalline hydroxides and oxyhydroxides, r²SCAN's were 14% (0.16 eV) off on average, mostly too small, which passes our bar of 25%. LAK's and HSE06's were 12% off. In amorphous InGaZnO₄, ZnGa₂O₄ and ZnAl₂O₄, seven separations of O 1s from a metal's line, less the same in that metal's own oxide, were 92% (0.23 eV) off in r²SCAN, which misses that bar, though the sources themselves scatter by 0.1 to 0.3 eV. The shifts of metal–metal bonds in GaSe and InSe had the right sign and were 33% too small, but are too few for a test. No shift at a vacancy or a hydride was checked."], "members": [{"member": "cell 1, site 108", "r²SCAN": 0.0}, {"member": "cell 1, site 118", "r²SCAN": 2.0}, {"member": "cell 1, site 163", "r²SCAN": 1.0}, {"member": "cell 2, site 135", "r²SCAN": -1.0}, {"member": "cell 2, site 151", "r²SCAN": 0.0}, {"member": "cell 2, site 94", "note": "Its form relaxes to another structure in HSE06.", "r²SCAN": 0.0}, {"member": "cell 3, site 105", "r²SCAN": 1.0}, {"member": "cell 3, site 114", "r²SCAN": 1.0}, {"member": "cell 3, site 164", "r²SCAN": 0.0}, {"member": "cell 4, site 101", "note": "Its form relaxes to another structure in HSE06.", "r²SCAN": 1.0}, {"member": "cell 4, site 110", "note": "Its form leaves a lasting rearrangement of the film.", "r²SCAN": 0.0}, {"member": "cell 4, site 84", "note": "Its form leaves a lasting rearrangement of the film.", "r²SCAN": 0.0}, {"member": "cell 5, site 82", "r²SCAN": 0.0}, {"member": "cell 5, site 83", "r²SCAN": 0.0}, {"member": "cell 5, site 89", "r²SCAN": -1.0}, {"member": "cell 6, site 122", "r²SCAN": 0.0}, {"member": "cell 6, site 143", "r²SCAN": 0.0}, {"member": "cell 6, site 78", "r²SCAN": 0.0}]}, {"quantity": "the Ga 2p shift of the nearest metal to an H on metal at charge −1 (with two electrons trapped on metals), with the hole, in eV", "methods_and_checks": ["Plane-wave PAW DFT in VASP 6.6.1, with the potentials In_d, Ga_d_GW, Zn, O and H, at 450 eV, in a periodic amorphous cell of about 72 metal atoms, made self-consistent at the one k-point (¼, ¼, ¼). Each run begins with a rough one in PBEsol, which in a charged cell gives a BRMIX warning, as it starts from neutral atoms. Every run is a single point at a structure that r²SCAN relaxed in our DFT code, in a cell that a learned potential had quenched. A defect's structure is a minimum from a search about one site. It needn't be the lowest there, nor its charge the stable one. The cell has one defect for about 100 O, and a uniform background cancels any charge. Its O are matched to the perfect film's by the least movement, which also names any vacant site, and a distance from the defect is from the nearest of that site and its H. r²SCAN and LAK are meta-GGAs, and HSE06 is a screened hybrid. A shift is a core electron's binding energy, as XPS sees it, less its element's mean in the perfect cell. An initial-state shift has no hole, and is that of the depth of r²SCAN's 1s level, for the metals too. A shift with the hole comes from the cost in total energy of taking an electron from one atom's O 1s, In 3d, Ga 2p or Zn 2p shell and out of the cell, while the valence electrons relax, without spin, and the atoms and the other core electrons are held. That cost less the 1s level's depth is set against its mean over eight O, or two atoms of that metal, drawn at random from the perfect cell, and the difference is added to the initial-state shift. A defect's cell is aligned with the perfect one on the levels of the half of the atoms that lie furthest from the defect. The atoms described are any hydroxyl's O, the nearest metal to any H on metal and, where electrons are trapped, the nearby metal or pair of metals whose spheres gain most s electrons in r²SCAN. Beside an H, those must also match the metals that hold the electrons in our DFT code. If that leaves no O or no metal, the most changed one is added, which is that within 4 Å whose 1s level the defect moves most, up or down. In, Ga and Zn count as bonded to O within 2.65, 2.35 and 2.5 Å, and to H within 2.45, 2.2 and 2.25, and H to O within 1.3. An initial-state shift can have the wrong sign beside a defect: in our first 450 or so defects, r²SCAN's hole added 0.4 to 1.0 eV at a hydroxyl, and took 0.3 to 1.0 eV from a metal with trapped electrons, 0.2 ± 0.1 from a hydride's metal and 0.1 ± 0.2 from an O beside a vacancy. Beside a charged defect that was alone, with no free carriers, the shifts would be roughly 0.2 eV higher for each positive charge and lower for each negative one, which can be 100% of them, and that isn't added. The few drawn atoms leave the zero of the shifts with a hole unsure by about 0.04 eV, or 8% of a shift of 0.5 eV. In five defects' cells, a cutoff of 600 eV or four k-points moved r²SCAN's shifts by at most 0.01 eV, or 2% of their mean size. Between gases, such shifts were within about 5% of those of PySCF with all electrons, though each metal had only two or three gases. No larger cell was tried, and no second code has repeated a film. Against hydroxyls' measured O 1s shifts in eight crystalline hydroxides and oxyhydroxides, r²SCAN's were 14% (0.16 eV) off on average, mostly too small, which passes our bar of 25%. LAK's and HSE06's were 12% off. In amorphous InGaZnO₄, ZnGa₂O₄ and ZnAl₂O₄, seven separations of O 1s from a metal's line, less the same in that metal's own oxide, were 92% (0.23 eV) off in r²SCAN, which misses that bar, though the sources themselves scatter by 0.1 to 0.3 eV. The shifts of metal–metal bonds in GaSe and InSe had the right sign and were 33% too small, but are too few for a test. No shift at a vacancy or a hydride was checked."], "members": [{"member": "cell 1, site 108, Ga 41 (3 O and 1 H)", "note": "Its form is shallow in r²SCAN, and may ionise in a larger cell. Its form lies over another that a wider search found at its site. Its form is of a sort that in HSE06 is almost never as stable as charge +1, except in Ga-rich films with no In.", "r²SCAN": -0.2, "LAK": -0.23, "HSE06": -0.24}, {"member": "cell 3, site 105, Ga 41 (4 O and 1 H)", "note": "Its form is shallow in r²SCAN, and may ionise in a larger cell. Its form lies over another that a wider search found at its site. Its form is of a sort that in HSE06 is almost never as stable as charge +1, except in Ga-rich films with no In.", "r²SCAN": 0.33, "LAK": 0.35, "HSE06": 0.35}], "agreement": {"margin": 0.05, "all methods": {"on_each_member's_sign": {"agree": 2, "disagree": 0}, "on_each_pair's_order": {"agree": 1, "disagree": 0}}, "LAK against r²SCAN": {"on_each_member's_sign": {"agree": 2, "disagree": 0}, "on_each_pair's_order": {"agree": 1, "disagree": 0}, "mean_difference": -0.005, "mean_absolute_difference_as_percent_of_the_mean_size": 9.4, "mean_absolute_difference_in_changes_between_members_as_percent_of_their_mean_size": 9.4}, "HSE06 against r²SCAN": {"on_each_member's_sign": {"agree": 2, "disagree": 0}, "on_each_pair's_order": {"agree": 1, "disagree": 0}, "mean_difference": -0.01, "mean_absolute_difference_as_percent_of_the_mean_size": 11.3, "mean_absolute_difference_in_changes_between_members_as_percent_of_their_mean_size": 11.3}}}, {"quantity": "the Ga 2p shift of the nearest metal to an H on metal at charge +1, with the hole, in eV", "methods_and_checks": ["Plane-wave PAW DFT in VASP 6.6.1, with the potentials In_d, Ga_d_GW, Zn, O and H, at 450 eV, in a periodic amorphous cell of about 72 metal atoms, made self-consistent at the one k-point (¼, ¼, ¼). Each run begins with a rough one in PBEsol, which in a charged cell gives a BRMIX warning, as it starts from neutral atoms. Every run is a single point at a structure that r²SCAN relaxed in our DFT code, in a cell that a learned potential had quenched. A defect's structure is a minimum from a search about one site. It needn't be the lowest there, nor its charge the stable one. The cell has one defect for about 100 O, and a uniform background cancels any charge. Its O are matched to the perfect film's by the least movement, which also names any vacant site, and a distance from the defect is from the nearest of that site and its H. r²SCAN and LAK are meta-GGAs, and HSE06 is a screened hybrid. A shift is a core electron's binding energy, as XPS sees it, less its element's mean in the perfect cell. An initial-state shift has no hole, and is that of the depth of r²SCAN's 1s level, for the metals too. A shift with the hole comes from the cost in total energy of taking an electron from one atom's O 1s, In 3d, Ga 2p or Zn 2p shell and out of the cell, while the valence electrons relax, without spin, and the atoms and the other core electrons are held. That cost less the 1s level's depth is set against its mean over eight O, or two atoms of that metal, drawn at random from the perfect cell, and the difference is added to the initial-state shift. A defect's cell is aligned with the perfect one on the levels of the half of the atoms that lie furthest from the defect. The atoms described are any hydroxyl's O, the nearest metal to any H on metal and, where electrons are trapped, the nearby metal or pair of metals whose spheres gain most s electrons in r²SCAN. Beside an H, those must also match the metals that hold the electrons in our DFT code. If that leaves no O or no metal, the most changed one is added, which is that within 4 Å whose 1s level the defect moves most, up or down. In, Ga and Zn count as bonded to O within 2.65, 2.35 and 2.5 Å, and to H within 2.45, 2.2 and 2.25, and H to O within 1.3. An initial-state shift can have the wrong sign beside a defect: in our first 450 or so defects, r²SCAN's hole added 0.4 to 1.0 eV at a hydroxyl, and took 0.3 to 1.0 eV from a metal with trapped electrons, 0.2 ± 0.1 from a hydride's metal and 0.1 ± 0.2 from an O beside a vacancy. Beside a charged defect that was alone, with no free carriers, the shifts would be roughly 0.2 eV higher for each positive charge and lower for each negative one, which can be 100% of them, and that isn't added. The few drawn atoms leave the zero of the shifts with a hole unsure by about 0.04 eV, or 8% of a shift of 0.5 eV. In five defects' cells, a cutoff of 600 eV or four k-points moved r²SCAN's shifts by at most 0.01 eV, or 2% of their mean size. Between gases, such shifts were within about 5% of those of PySCF with all electrons, though each metal had only two or three gases. No larger cell was tried, and no second code has repeated a film. Against hydroxyls' measured O 1s shifts in eight crystalline hydroxides and oxyhydroxides, r²SCAN's were 14% (0.16 eV) off on average, mostly too small, which passes our bar of 25%. LAK's and HSE06's were 12% off. In amorphous InGaZnO₄, ZnGa₂O₄ and ZnAl₂O₄, seven separations of O 1s from a metal's line, less the same in that metal's own oxide, were 92% (0.23 eV) off in r²SCAN, which misses that bar, though the sources themselves scatter by 0.1 to 0.3 eV. The shifts of metal–metal bonds in GaSe and InSe had the right sign and were 33% too small, but are too few for a test. No shift at a vacancy or a hydride was checked."], "members": [{"member": "cell 1, site 108, Ga 41 (3 O and 1 H)", "r²SCAN": 0.25, "LAK": 0.26, "HSE06": 0.25}, {"member": "cell 2, site 151, Ga 43 (3 O and 1 H)", "r²SCAN": 0.69, "LAK": 0.72, "HSE06": 0.76}, {"member": "cell 3, site 105, Ga 41 (4 O and 1 H)", "r²SCAN": 0.6, "LAK": 0.63, "HSE06": 0.66}, {"member": "cell 3, site 164, Ga 45 (4 O and 1 H)", "r²SCAN": 0.19, "LAK": 0.21, "HSE06": 0.21}, {"member": "cell 5, site 83, Ga 47 (3 O and 1 H)", "r²SCAN": 0.25, "LAK": 0.25, "HSE06": 0.27}], "agreement": {"margin": 0.05, "all methods": {"on_each_member's_sign": {"agree": 5, "disagree": 0}, "on_each_pair's_order": {"agree": 7, "disagree": 0, "too_close_to_tell": 3}}, "LAK against r²SCAN": {"on_each_member's_sign": {"agree": 5, "disagree": 0}, "on_each_pair's_order": {"agree": 7, "disagree": 0, "too_close_to_tell": 3}, "mean_difference": 0.018, "mean_absolute_difference_as_percent_of_the_mean_size": 4.5, "mean_absolute_difference_in_changes_between_members_as_percent_of_their_mean_size": 5.9}, "HSE06 against r²SCAN": {"on_each_member's_sign": {"agree": 5, "disagree": 0}, "on_each_pair's_order": {"agree": 8, "disagree": 0, "too_close_to_tell": 2}, "mean_difference": 0.034, "mean_absolute_difference_as_percent_of_the_mean_size": 8.6, "mean_absolute_difference_in_changes_between_members_as_percent_of_their_mean_size": 13.3}}}, {"quantity": "the In 3d shift of a metal with a share of the trapped electrons at charge −1 (with two electrons trapped on metals), with the hole, in eV", "methods_and_checks": ["Plane-wave PAW DFT in VASP 6.6.1, with the potentials In_d, Ga_d_GW, Zn, O and H, at 450 eV, in a periodic amorphous cell of about 72 metal atoms, made self-consistent at the one k-point (¼, ¼, ¼). Each run begins with a rough one in PBEsol, which in a charged cell gives a BRMIX warning, as it starts from neutral atoms. Every run is a single point at a structure that r²SCAN relaxed in our DFT code, in a cell that a learned potential had quenched. A defect's structure is a minimum from a search about one site. It needn't be the lowest there, nor its charge the stable one. The cell has one defect for about 100 O, and a uniform background cancels any charge. Its O are matched to the perfect film's by the least movement, which also names any vacant site, and a distance from the defect is from the nearest of that site and its H. r²SCAN and LAK are meta-GGAs, and HSE06 is a screened hybrid. A shift is a core electron's binding energy, as XPS sees it, less its element's mean in the perfect cell. An initial-state shift has no hole, and is that of the depth of r²SCAN's 1s level, for the metals too. A shift with the hole comes from the cost in total energy of taking an electron from one atom's O 1s, In 3d, Ga 2p or Zn 2p shell and out of the cell, while the valence electrons relax, without spin, and the atoms and the other core electrons are held. That cost less the 1s level's depth is set against its mean over eight O, or two atoms of that metal, drawn at random from the perfect cell, and the difference is added to the initial-state shift. A defect's cell is aligned with the perfect one on the levels of the half of the atoms that lie furthest from the defect. The atoms described are any hydroxyl's O, the nearest metal to any H on metal and, where electrons are trapped, the nearby metal or pair of metals whose spheres gain most s electrons in r²SCAN. Beside an H, those must also match the metals that hold the electrons in our DFT code. If that leaves no O or no metal, the most changed one is added, which is that within 4 Å whose 1s level the defect moves most, up or down. In, Ga and Zn count as bonded to O within 2.65, 2.35 and 2.5 Å, and to H within 2.45, 2.2 and 2.25, and H to O within 1.3. An initial-state shift can have the wrong sign beside a defect: in our first 450 or so defects, r²SCAN's hole added 0.4 to 1.0 eV at a hydroxyl, and took 0.3 to 1.0 eV from a metal with trapped electrons, 0.2 ± 0.1 from a hydride's metal and 0.1 ± 0.2 from an O beside a vacancy. Beside a charged defect that was alone, with no free carriers, the shifts would be roughly 0.2 eV higher for each positive charge and lower for each negative one, which can be 100% of them, and that isn't added. The few drawn atoms leave the zero of the shifts with a hole unsure by about 0.04 eV, or 8% of a shift of 0.5 eV. In five defects' cells, a cutoff of 600 eV or four k-points moved r²SCAN's shifts by at most 0.01 eV, or 2% of their mean size. Between gases, such shifts were within about 5% of those of PySCF with all electrons, though each metal had only two or three gases. No larger cell was tried, and no second code has repeated a film. Against hydroxyls' measured O 1s shifts in eight crystalline hydroxides and oxyhydroxides, r²SCAN's were 14% (0.16 eV) off on average, mostly too small, which passes our bar of 25%. LAK's and HSE06's were 12% off. In amorphous InGaZnO₄, ZnGa₂O₄ and ZnAl₂O₄, seven separations of O 1s from a metal's line, less the same in that metal's own oxide, were 92% (0.23 eV) off in r²SCAN, which misses that bar, though the sources themselves scatter by 0.1 to 0.3 eV. The shifts of metal–metal bonds in GaSe and InSe had the right sign and were 33% too small, but are too few for a test. No shift at a vacancy or a hydride was checked."], "members": [{"member": "cell 1, site 108, In 26 (3 O)", "note": "Its form is shallow in r²SCAN, and may ionise in a larger cell. Its form lies over another that a wider search found at its site. Its form is of a sort that in HSE06 is almost never as stable as charge +1, except in Ga-rich films with no In.", "r²SCAN": -0.48, "LAK": -0.51, "HSE06": -0.54}, {"member": "cell 1, site 108, from a later search, In 29 (4 O)", "note": "Its form is shallow in r²SCAN, and may ionise in a larger cell. Its form lies over another that a wider search found at its site. Its form is of a sort that in HSE06 is almost never as stable as charge +1, except in Ga-rich films with no In.", "r²SCAN": -0.56, "LAK": -0.56, "HSE06": -0.64}, {"note": "Its form is shallow in r²SCAN, and may ionise in a larger cell. Its form lies over another that a wider search found at its site. Its form is of a sort that in HSE06 is almost never as stable as charge +1, except in Ga-rich films with no In.", "r²SCAN": -0.29, "LAK": -0.3, "HSE06": -0.33}, {"note": "Its form is shallow in r²SCAN, and may ionise in a larger cell. Its form lies over another that a wider search found at its site. Its form is of a sort that in HSE06 is almost never as stable as charge +1, except in Ga-rich films with no In.", "r²SCAN": -0.36, "LAK": -0.36, "HSE06": -0.42}, {"member": "cell 2, site 151, In 8 (3 O)", "note": "Its form is of a sort that in HSE06 is almost never as stable as charge +1, except in Ga-rich films with no In.", "r²SCAN": -0.1, "LAK": -0.06}, {"member": "cell 2, site 94, In 4 (3 O and 1 H)", "note": "Its form is shallow in r²SCAN, and may ionise in a larger cell. Its form lies over another that a wider search found at its site. Its form is of a sort that in HSE06 is almost never as stable as charge +1, except in Ga-rich films with no In.", "r²SCAN": -0.35, "LAK": -0.33, "HSE06": -0.4}, {"member": "cell 2, site 94, In 6 (5 O)", "note": "Its form is shallow in r²SCAN, and may ionise in a larger cell. Its form lies over another that a wider search found at its site. Its form is of a sort that in HSE06 is almost never as stable as charge +1, except in Ga-rich films with no In.", "r²SCAN": -0.46, "LAK": -0.48, "HSE06": -0.53}, {"member": "cell 2, site 94, from a later search, In 4 (5 O)", "note": "Its form is shallow in r²SCAN, and may ionise in a larger cell. Its form lies over another that a wider search found at its site. Its form is of a sort that in HSE06 is almost never as stable as charge +1, except in Ga-rich films with no In.", "r²SCAN": -0.51, "LAK": -0.51, "HSE06": -0.59}, {"member": "cell 2, site 94, from a later search, In 6 (4 O)", "note": "Its form is shallow in r²SCAN, and may ionise in a larger cell. Its form lies over another that a wider search found at its site. Its form is of a sort that in HSE06 is almost never as stable as charge +1, except in Ga-rich films with no In.", "r²SCAN": -0.37, "LAK": -0.35, "HSE06": -0.42}, {"member": "cell 3, site 105, In 1 (4 O)", "note": "Its form is shallow in r²SCAN, and may ionise in a larger cell. Its form lies over another that a wider search found at its site. Its form is of a sort that in HSE06 is almost never as stable as charge +1, except in Ga-rich films with no In.", "r²SCAN": -0.41, "LAK": -0.41, "HSE06": -0.46}, {"member": "cell 3, site 105, In 9 (4 O)", "note": "Its form is shallow in r²SCAN, and may ionise in a larger cell. Its form lies over another that a wider search found at its site. Its form is of a sort that in HSE06 is almost never as stable as charge +1, except in Ga-rich films with no In.", "r²SCAN": -0.55, "LAK": -0.61, "HSE06": -0.59}, {"member": "cell 3, site 114, In 16 (5 O)", "note": "Its form is shallow in r²SCAN, and may ionise in a larger cell. Its form lies over another that a wider search found at its site. Its form is of a sort that in HSE06 is almost never as stable as charge +1, except in Ga-rich films with no In.", "r²SCAN": -0.66, "LAK": -0.7, "HSE06": -0.72}, {"member": "cell 3, site 114, In 25 (5 O)", "note": "Its form is shallow in r²SCAN, and may ionise in a larger cell. Its form lies over another that a wider search found at its site. Its form is of a sort that in HSE06 is almost never as stable as charge +1, except in Ga-rich films with no In.", "r²SCAN": -0.23, "LAK": -0.2, "HSE06": -0.29}, {"member": "cell 3, site 114, from a later search, In 18 (4 O)", "note": "Its form is shallow in r²SCAN, and may ionise in a larger cell. Its form lies over another that a wider search found at its site. Its form is of a sort that in HSE06 is almost never as stable as charge +1, except in Ga-rich films with no In.", "r²SCAN": -0.03, "LAK": 0.03, "HSE06": -0.02}, {"member": "cell 3, site 114, from a later search, In 30 (4 O)", "note": "Its form is shallow in r²SCAN, and may ionise in a larger cell. Its form lies over another that a wider search found at its site. Its form is of a sort that in HSE06 is almost never as stable as charge +1, except in Ga-rich films with no In.", "r²SCAN": -0.08, "LAK": -0.05, "HSE06": -0.1}, {"member": "cell 4, site 101, In 1 (4 O)", "note": "Its form is shallow in r²SCAN, and may ionise in a larger cell. Its form lies over another that a wider search found at its site. Its form is of a sort that in HSE06 is almost never as stable as charge +1, except in Ga-rich films with no In.", "r²SCAN": -0.28, "LAK": -0.3, "HSE06": -0.36}, {"member": "cell 4, site 101, In 4 (5 O)", "note": "Its form is shallow in r²SCAN, and may ionise in a larger cell. Its form lies over another that a wider search found at its site. Its form is of a sort that in HSE06 is almost never as stable as charge +1, except in Ga-rich films with no In.", "r²SCAN": -0.37, "LAK": -0.39, "HSE06": -0.44}, {"member": "cell 4, site 101, from a later search, In 13 (4 O)", "note": "Its form is shallow in r²SCAN, and may ionise in a larger cell. Its form lies over another that a wider search found at its site. Its form is of a sort that in HSE06 is almost never as stable as charge +1, except in Ga-rich films with no In.", "r²SCAN": -0.48, "LAK": -0.51, "HSE06": -0.52}, {"member": "cell 4, site 101, from a later search, In 29 (3 O and 1 H)", "note": "Its form is shallow in r²SCAN, and may ionise in a larger cell. Its form lies over another that a wider search found at its site. Its form is of a sort that in HSE06 is almost never as stable as charge +1, except in Ga-rich films with no In.", "r²SCAN": -0.58, "LAK": -0.65, "HSE06": -0.64}, {"member": "cell 4, site 110, In 37 (4 O)", "note": "Its form is of a sort that in HSE06 is almost never as stable as charge +1, except in Ga-rich films with no In.", "r²SCAN": -0.26, "LAK": -0.29, "HSE06": -0.3}, {"member": "cell 4, site 110, In 8 (4 O)", "note": "Its form is of a sort that in HSE06 is almost never as stable as charge +1, except in Ga-rich films with no In.", "r²SCAN": -0.05, "LAK": -0.07, "HSE06": -0.06}, {"member": "cell 5, site 82, In 24 (5 O)", "note": "Its form is shallow in r²SCAN, and may ionise in a larger cell. Its form is of a sort that in HSE06 is almost never as stable as charge +1, except in Ga-rich films with no In.", "r²SCAN": -0.39, "LAK": -0.4, "HSE06": -0.44}, {"member": "cell 5, site 82, In 27 (4 O)", "note": "Its form is shallow in r²SCAN, and may ionise in a larger cell. Its form is of a sort that in HSE06 is almost never as stable as charge +1, except in Ga-rich films with no In.", "r²SCAN": -0.52, "LAK": -0.56, "HSE06": -0.56}, {"member": "cell 5, site 83, In 39 (4 O)", "note": "Its form is shallow in r²SCAN, and may ionise in a larger cell. Its form lies over another that a wider search found at its site. Its form is of a sort that in HSE06 is almost never as stable as charge +1, except in Ga-rich films with no In.", "r²SCAN": -0.35, "LAK": -0.38, "HSE06": -0.39}, {"member": "cell 5, site 89, In 22 (4 O)", "note": "Its form is shallow in r²SCAN, and may ionise in a larger cell. Its form lies over another that a wider search found at its site. Its form is of a sort that in HSE06 is almost never as stable as charge +1, except in Ga-rich films with no In.", "r²SCAN": -0.35, "LAK": -0.39, "HSE06": -0.35}, {"member": "cell 5, site 89, In 5 (4 O)", "note": "Its form is shallow in r²SCAN, and may ionise in a larger cell. Its form lies over another that a wider search found at its site. Its form is of a sort that in HSE06 is almost never as stable as charge +1, except in Ga-rich films with no In.", "r²SCAN": -0.17, "LAK": -0.18, "HSE06": -0.19}, {"member": "cell 6, site 143, In 19 (4 O)", "note": "Its form is shallow in r²SCAN, and may ionise in a larger cell. Its form lies over another that a wider search found at its site. Its form is of a sort that in HSE06 is almost never as stable as charge +1, except in Ga-rich films with no In.", "r²SCAN": -0.14}, {"member": "cell 6, site 143, In 39 (4 O)", "note": "Its form is shallow in r²SCAN, and may ionise in a larger cell. Its form lies over another that a wider search found at its site. Its form is of a sort that in HSE06 is almost never as stable as charge +1, except in Ga-rich films with no In.", "r²SCAN": -0.51, "LAK": -0.56, "HSE06": -0.53}, {"member": "cell 6, site 143, from a later search, In 19 (4 O)", "note": "Its form is of a sort that in HSE06 is almost never as stable as charge +1, except in Ga-rich films with no In.", "r²SCAN": 0.02, "LAK": 0.02, "HSE06": 0.01}, {"member": "cell 6, site 143, from a later search, In 39 (4 O)", "note": "Its form is of a sort that in HSE06 is almost never as stable as charge +1, except in Ga-rich films with no In.", "r²SCAN": -0.52, "LAK": -0.56, "HSE06": -0.54}]}, {"quantity": "the O 1s shift of the most changed O within 4 Å at charge −1 (with two electrons trapped on metals), with the hole, in eV", "methods_and_checks": ["Plane-wave PAW DFT in VASP 6.6.1, with the potentials In_d, Ga_d_GW, Zn, O and H, at 450 eV, in a periodic amorphous cell of about 72 metal atoms, made self-consistent at the one k-point (¼, ¼, ¼). Each run begins with a rough one in PBEsol, which in a charged cell gives a BRMIX warning, as it starts from neutral atoms. Every run is a single point at a structure that r²SCAN relaxed in our DFT code, in a cell that a learned potential had quenched. A defect's structure is a minimum from a search about one site. It needn't be the lowest there, nor its charge the stable one. The cell has one defect for about 100 O, and a uniform background cancels any charge. Its O are matched to the perfect film's by the least movement, which also names any vacant site, and a distance from the defect is from the nearest of that site and its H. r²SCAN and LAK are meta-GGAs, and HSE06 is a screened hybrid. A shift is a core electron's binding energy, as XPS sees it, less its element's mean in the perfect cell. An initial-state shift has no hole, and is that of the depth of r²SCAN's 1s level, for the metals too. A shift with the hole comes from the cost in total energy of taking an electron from one atom's O 1s, In 3d, Ga 2p or Zn 2p shell and out of the cell, while the valence electrons relax, without spin, and the atoms and the other core electrons are held. That cost less the 1s level's depth is set against its mean over eight O, or two atoms of that metal, drawn at random from the perfect cell, and the difference is added to the initial-state shift. A defect's cell is aligned with the perfect one on the levels of the half of the atoms that lie furthest from the defect. The atoms described are any hydroxyl's O, the nearest metal to any H on metal and, where electrons are trapped, the nearby metal or pair of metals whose spheres gain most s electrons in r²SCAN. Beside an H, those must also match the metals that hold the electrons in our DFT code. If that leaves no O or no metal, the most changed one is added, which is that within 4 Å whose 1s level the defect moves most, up or down. In, Ga and Zn count as bonded to O within 2.65, 2.35 and 2.5 Å, and to H within 2.45, 2.2 and 2.25, and H to O within 1.3. An initial-state shift can have the wrong sign beside a defect: in our first 450 or so defects, r²SCAN's hole added 0.4 to 1.0 eV at a hydroxyl, and took 0.3 to 1.0 eV from a metal with trapped electrons, 0.2 ± 0.1 from a hydride's metal and 0.1 ± 0.2 from an O beside a vacancy. Beside a charged defect that was alone, with no free carriers, the shifts would be roughly 0.2 eV higher for each positive charge and lower for each negative one, which can be 100% of them, and that isn't added. The few drawn atoms leave the zero of the shifts with a hole unsure by about 0.04 eV, or 8% of a shift of 0.5 eV. In five defects' cells, a cutoff of 600 eV or four k-points moved r²SCAN's shifts by at most 0.01 eV, or 2% of their mean size. Between gases, such shifts were within about 5% of those of PySCF with all electrons, though each metal had only two or three gases. No larger cell was tried, and no second code has repeated a film. Against hydroxyls' measured O 1s shifts in eight crystalline hydroxides and oxyhydroxides, r²SCAN's were 14% (0.16 eV) off on average, mostly too small, which passes our bar of 25%. LAK's and HSE06's were 12% off. In amorphous InGaZnO₄, ZnGa₂O₄ and ZnAl₂O₄, seven separations of O 1s from a metal's line, less the same in that metal's own oxide, were 92% (0.23 eV) off in r²SCAN, which misses that bar, though the sources themselves scatter by 0.1 to 0.3 eV. The shifts of metal–metal bonds in GaSe and InSe had the right sign and were 33% too small, but are too few for a test. No shift at a vacancy or a hydride was checked."], "members": [{"member": "cell 1, site 108, O 154 (GaZn2)", "note": "Its form is shallow in r²SCAN, and may ionise in a larger cell. Its form lies over another that a wider search found at its site. Its form is of a sort that in HSE06 is almost never as stable as charge +1, except in Ga-rich films with no In.", "r²SCAN": -0.11, "HSE06": -0.16}, {"member": "cell 1, site 108, from a later search, O 159 (InGaZn)", "note": "Its form is shallow in r²SCAN, and may ionise in a larger cell. Its form lies over another that a wider search found at its site. Its form is of a sort that in HSE06 is almost never as stable as charge +1, except in Ga-rich films with no In.", "r²SCAN": -0.33, "LAK": -0.34, "HSE06": -0.39}, {"note": "Its form is shallow in r²SCAN, and may ionise in a larger cell. Its form lies over another that a wider search found at its site. Its form is of a sort that in HSE06 is almost never as stable as charge +1, except in Ga-rich films with no In.", "r²SCAN": -0.67, "LAK": -0.67, "HSE06": -0.7}, {"member": "cell 2, site 151, O 83 (In2Ga)", "note": "Its form is of a sort that in HSE06 is almost never as stable as charge +1, except in Ga-rich films with no In.", "r²SCAN": -0.44, "LAK": -0.45, "HSE06": -0.46}, {"member": "cell 2, site 94, O 87 (In2Zn)", "note": "Its form is shallow in r²SCAN, and may ionise in a larger cell. Its form lies over another that a wider search found at its site. Its form is of a sort that in HSE06 is almost never as stable as charge +1, except in Ga-rich films with no In.", "r²SCAN": -0.76, "LAK": -0.78, "HSE06": -0.78}, {"member": "cell 2, site 94, from a later search, O 165 (In2Zn)", "note": "Its form is shallow in r²SCAN, and may ionise in a larger cell. Its form lies over another that a wider search found at its site. Its form is of a sort that in HSE06 is almost never as stable as charge +1, except in Ga-rich films with no In.", "r²SCAN": -0.64, "LAK": -0.66, "HSE06": -0.69}, {"member": "cell 3, site 105, O 115 (InZn2)", "note": "Its form is shallow in r²SCAN, and may ionise in a larger cell. Its form lies over another that a wider search found at its site. Its form is of a sort that in HSE06 is almost never as stable as charge +1, except in Ga-rich films with no In.", "r²SCAN": -1.43, "LAK": -1.54, "HSE06": -1.54}, {"member": "cell 3, site 105, from a later search, O 79 (In2Zn2)", "note": "Its form is shallow in r²SCAN, and may ionise in a larger cell. Its form is of a sort that in HSE06 is almost never as stable as charge +1, except in Ga-rich films with no In.", "r²SCAN": -0.6, "LAK": -0.64, "HSE06": -0.66}, {"member": "cell 3, site 114, O 97 (In4)", "note": "Its form is shallow in r²SCAN, and may ionise in a larger cell. Its form lies over another that a wider search found at its site. Its form is of a sort that in HSE06 is almost never as stable as charge +1, except in Ga-rich films with no In.", "r²SCAN": -0.88, "LAK": -0.92, "HSE06": -0.91}, {"member": "cell 3, site 114, from a later search, O 79 (In2Zn2)", "note": "Its form is shallow in r²SCAN, and may ionise in a larger cell. Its form lies over another that a wider search found at its site. Its form is of a sort that in HSE06 is almost never as stable as charge +1, except in Ga-rich films with no In.", "r²SCAN": -0.25, "LAK": -0.28, "HSE06": -0.27}, {"member": "cell 4, site 101, O 132 (In3Ga)", "note": "Its form is shallow in r²SCAN, and may ionise in a larger cell. Its form lies over another that a wider search found at its site. Its form is of a sort that in HSE06 is almost never as stable as charge +1, except in Ga-rich films with no In.", "r²SCAN": -1.11, "LAK": -1.14, "HSE06": -1.12}, {"member": "cell 4, site 101, from a later search, O 141 (InGaZn)", "note": "Its form is shallow in r²SCAN, and may ionise in a larger cell. Its form lies over another that a wider search found at its site. Its form is of a sort that in HSE06 is almost never as stable as charge +1, except in Ga-rich films with no In.", "r²SCAN": -0.36, "LAK": -0.37, "HSE06": -0.38}, {"member": "cell 4, site 110, O 157 (In2Zn2)", "note": "Its form is of a sort that in HSE06 is almost never as stable as charge +1, except in Ga-rich films with no In.", "r²SCAN": -0.54, "LAK": -0.58, "HSE06": -0.6}, {"member": "cell 5, site 82, O 75 (In3Zn)", "note": "Its form is shallow in r²SCAN, and may ionise in a larger cell. Its form is of a sort that in HSE06 is almost never as stable as charge +1, except in Ga-rich films with no In.", "r²SCAN": -0.38, "LAK": -0.4, "HSE06": -0.38}, {"member": "cell 5, site 83, O 160 (InGaZn)", "note": "Its form is shallow in r²SCAN, and may ionise in a larger cell. Its form lies over another that a wider search found at its site. Its form is of a sort that in HSE06 is almost never as stable as charge +1, except in Ga-rich films with no In.", "r²SCAN": -0.91, "LAK": -0.96, "HSE06": -0.98}, {"member": "cell 5, site 89, O 108 (In3Ga)", "note": "Its form is shallow in r²SCAN, and may ionise in a larger cell. Its form lies over another that a wider search found at its site. Its form is of a sort that in HSE06 is almost never as stable as charge +1, except in Ga-rich films with no In.", "r²SCAN": 0.02, "LAK": 0.0, "HSE06": 0.02}, {"member": "cell 6, site 143, O 96 (GaZn2)", "note": "Its form is shallow in r²SCAN, and may ionise in a larger cell. Its form lies over another that a wider search found at its site. Its form is of a sort that in HSE06 is almost never as stable as charge +1, except in Ga-rich films with no In.", "r²SCAN": -0.23, "LAK": -0.24, "HSE06": -0.28}, {"member": "cell 6, site 143, from a later search, O 120 (In2Zn2)", "note": "Its form is of a sort that in HSE06 is almost never as stable as charge +1, except in Ga-rich films with no In.", "r²SCAN": 0.23, "LAK": 0.25, "HSE06": 0.24}]}, {"quantity": "the O 1s shift of the most changed O within 4 Å at charge +1, with the hole, in eV", "methods_and_checks": ["Plane-wave PAW DFT in VASP 6.6.1, with the potentials In_d, Ga_d_GW, Zn, O and H, at 450 eV, in a periodic amorphous cell of about 72 metal atoms, made self-consistent at the one k-point (¼, ¼, ¼). Each run begins with a rough one in PBEsol, which in a charged cell gives a BRMIX warning, as it starts from neutral atoms. Every run is a single point at a structure that r²SCAN relaxed in our DFT code, in a cell that a learned potential had quenched. A defect's structure is a minimum from a search about one site. It needn't be the lowest there, nor its charge the stable one. The cell has one defect for about 100 O, and a uniform background cancels any charge. Its O are matched to the perfect film's by the least movement, which also names any vacant site, and a distance from the defect is from the nearest of that site and its H. r²SCAN and LAK are meta-GGAs, and HSE06 is a screened hybrid. A shift is a core electron's binding energy, as XPS sees it, less its element's mean in the perfect cell. An initial-state shift has no hole, and is that of the depth of r²SCAN's 1s level, for the metals too. A shift with the hole comes from the cost in total energy of taking an electron from one atom's O 1s, In 3d, Ga 2p or Zn 2p shell and out of the cell, while the valence electrons relax, without spin, and the atoms and the other core electrons are held. That cost less the 1s level's depth is set against its mean over eight O, or two atoms of that metal, drawn at random from the perfect cell, and the difference is added to the initial-state shift. A defect's cell is aligned with the perfect one on the levels of the half of the atoms that lie furthest from the defect. The atoms described are any hydroxyl's O, the nearest metal to any H on metal and, where electrons are trapped, the nearby metal or pair of metals whose spheres gain most s electrons in r²SCAN. Beside an H, those must also match the metals that hold the electrons in our DFT code. If that leaves no O or no metal, the most changed one is added, which is that within 4 Å whose 1s level the defect moves most, up or down. In, Ga and Zn count as bonded to O within 2.65, 2.35 and 2.5 Å, and to H within 2.45, 2.2 and 2.25, and H to O within 1.3. An initial-state shift can have the wrong sign beside a defect: in our first 450 or so defects, r²SCAN's hole added 0.4 to 1.0 eV at a hydroxyl, and took 0.3 to 1.0 eV from a metal with trapped electrons, 0.2 ± 0.1 from a hydride's metal and 0.1 ± 0.2 from an O beside a vacancy. Beside a charged defect that was alone, with no free carriers, the shifts would be roughly 0.2 eV higher for each positive charge and lower for each negative one, which can be 100% of them, and that isn't added. The few drawn atoms leave the zero of the shifts with a hole unsure by about 0.04 eV, or 8% of a shift of 0.5 eV. In five defects' cells, a cutoff of 600 eV or four k-points moved r²SCAN's shifts by at most 0.01 eV, or 2% of their mean size. Between gases, such shifts were within about 5% of those of PySCF with all electrons, though each metal had only two or three gases. No larger cell was tried, and no second code has repeated a film. Against hydroxyls' measured O 1s shifts in eight crystalline hydroxides and oxyhydroxides, r²SCAN's were 14% (0.16 eV) off on average, mostly too small, which passes our bar of 25%. LAK's and HSE06's were 12% off. In amorphous InGaZnO₄, ZnGa₂O₄ and ZnAl₂O₄, seven separations of O 1s from a metal's line, less the same in that metal's own oxide, were 92% (0.23 eV) off in r²SCAN, which misses that bar, though the sources themselves scatter by 0.1 to 0.3 eV. The shifts of metal–metal bonds in GaSe and InSe had the right sign and were 33% too small, but are too few for a test. No shift at a vacancy or a hydride was checked."], "members": [{"member": "cell 1, site 108, O 80 (InGaZn)", "r²SCAN": 0.5, "LAK": 0.51, "HSE06": 0.52}, {"member": "cell 1, site 118, O 144 (In3Zn)", "r²SCAN": -0.08, "LAK": -0.1, "HSE06": -0.07}, {"member": "cell 1, site 163, O 127 (In2Ga)", "r²SCAN": 0.21, "LAK": 0.23, "HSE06": 0.23}, {"r²SCAN": 0.09, "LAK": 0.1, "HSE06": 0.08}, {"member": "cell 2, site 151, O 101 (In2Zn2)", "r²SCAN": 0.29, "LAK": 0.3, "HSE06": 0.28}, {"member": "cell 2, site 94, O 165 (In3Zn)", "note": "Its form relaxes to another structure in HSE06.", "r²SCAN": 0.18, "LAK": 0.17, "HSE06": 0.2}, {"member": "cell 3, site 105, O 87 (In2GaZn)", "r²SCAN": 0.41, "LAK": 0.44, "HSE06": 0.42}, {"member": "cell 3, site 114, O 108 (In2GaZn)", "r²SCAN": 0.58, "LAK": 0.57, "HSE06": 0.6}, {"member": "cell 3, site 164, O 132 (In3Zn)", "r²SCAN": 0.11, "LAK": 0.12}, {"member": "cell 4, site 101, O 85 (In2Zn)", "note": "Its form relaxes to another structure in HSE06.", "r²SCAN": -0.45, "LAK": -0.43, "HSE06": -0.46}, {"member": "cell 4, site 110, O 108 (In2Zn)", "note": "Its form leaves a lasting rearrangement of the film.", "r²SCAN": -0.7, "LAK": -0.73, "HSE06": -0.75}, {"member": "cell 4, site 84, O 78 (InGaZn)", "note": "Its form leaves a lasting rearrangement of the film.", "r²SCAN": -0.04, "LAK": -0.04, "HSE06": -0.05}, {"member": "cell 5, site 82, O 125 (In2Ga)", "r²SCAN": -0.44, "LAK": -0.41, "HSE06": -0.44}, {"member": "cell 5, site 83, O 126 (InGaZn2)", "r²SCAN": 0.12, "LAK": 0.11, "HSE06": 0.12}, {"member": "cell 5, site 89, O 92 (In3Zn)", "r²SCAN": -0.06, "LAK": -0.07, "HSE06": -0.04}, {"member": "cell 6, site 122, O 77 (InGaZn2)", "r²SCAN": 0.54, "LAK": 0.57, "HSE06": 0.53}, {"member": "cell 6, site 143, O 141 (In2Zn2)", "r²SCAN": 0.43, "LAK": 0.43, "HSE06": 0.44}, {"member": "cell 6, site 78, O 165 (InZn3)", "r²SCAN": -0.32, "LAK": -0.36, "HSE06": -0.37}]}, {"quantity": "the Ga 2p shift of a metal with a share of the trapped electrons at charge −1 (with two electrons trapped on metals), with the hole, in eV", "methods_and_checks": ["Plane-wave PAW DFT in VASP 6.6.1, with the potentials In_d, Ga_d_GW, Zn, O and H, at 450 eV, in a periodic amorphous cell of about 72 metal atoms, made self-consistent at the one k-point (¼, ¼, ¼). Each run begins with a rough one in PBEsol, which in a charged cell gives a BRMIX warning, as it starts from neutral atoms. Every run is a single point at a structure that r²SCAN relaxed in our DFT code, in a cell that a learned potential had quenched. A defect's structure is a minimum from a search about one site. It needn't be the lowest there, nor its charge the stable one. The cell has one defect for about 100 O, and a uniform background cancels any charge. Its O are matched to the perfect film's by the least movement, which also names any vacant site, and a distance from the defect is from the nearest of that site and its H. r²SCAN and LAK are meta-GGAs, and HSE06 is a screened hybrid. A shift is a core electron's binding energy, as XPS sees it, less its element's mean in the perfect cell. An initial-state shift has no hole, and is that of the depth of r²SCAN's 1s level, for the metals too. A shift with the hole comes from the cost in total energy of taking an electron from one atom's O 1s, In 3d, Ga 2p or Zn 2p shell and out of the cell, while the valence electrons relax, without spin, and the atoms and the other core electrons are held. That cost less the 1s level's depth is set against its mean over eight O, or two atoms of that metal, drawn at random from the perfect cell, and the difference is added to the initial-state shift. A defect's cell is aligned with the perfect one on the levels of the half of the atoms that lie furthest from the defect. The atoms described are any hydroxyl's O, the nearest metal to any H on metal and, where electrons are trapped, the nearby metal or pair of metals whose spheres gain most s electrons in r²SCAN. Beside an H, those must also match the metals that hold the electrons in our DFT code. If that leaves no O or no metal, the most changed one is added, which is that within 4 Å whose 1s level the defect moves most, up or down. In, Ga and Zn count as bonded to O within 2.65, 2.35 and 2.5 Å, and to H within 2.45, 2.2 and 2.25, and H to O within 1.3. An initial-state shift can have the wrong sign beside a defect: in our first 450 or so defects, r²SCAN's hole added 0.4 to 1.0 eV at a hydroxyl, and took 0.3 to 1.0 eV from a metal with trapped electrons, 0.2 ± 0.1 from a hydride's metal and 0.1 ± 0.2 from an O beside a vacancy. Beside a charged defect that was alone, with no free carriers, the shifts would be roughly 0.2 eV higher for each positive charge and lower for each negative one, which can be 100% of them, and that isn't added. The few drawn atoms leave the zero of the shifts with a hole unsure by about 0.04 eV, or 8% of a shift of 0.5 eV. In five defects' cells, a cutoff of 600 eV or four k-points moved r²SCAN's shifts by at most 0.01 eV, or 2% of their mean size. Between gases, such shifts were within about 5% of those of PySCF with all electrons, though each metal had only two or three gases. No larger cell was tried, and no second code has repeated a film. Against hydroxyls' measured O 1s shifts in eight crystalline hydroxides and oxyhydroxides, r²SCAN's were 14% (0.16 eV) off on average, mostly too small, which passes our bar of 25%. LAK's and HSE06's were 12% off. In amorphous InGaZnO₄, ZnGa₂O₄ and ZnAl₂O₄, seven separations of O 1s from a metal's line, less the same in that metal's own oxide, were 92% (0.23 eV) off in r²SCAN, which misses that bar, though the sources themselves scatter by 0.1 to 0.3 eV. The shifts of metal–metal bonds in GaSe and InSe had the right sign and were 33% too small, but are too few for a test. No shift at a vacancy or a hydride was checked."], "members": [{"member": "cell 1, site 108, from a later search, Ga 41 (3 O)", "note": "Its form is shallow in r²SCAN, and may ionise in a larger cell. Its form lies over another that a wider search found at its site. Its form is of a sort that in HSE06 is almost never as stable as charge +1, except in Ga-rich films with no In.", "r²SCAN": -0.49, "LAK": -0.53, "HSE06": -0.54}, {"member": "cell 2, site 151, Ga 43 (3 O)", "note": "Its form is of a sort that in HSE06 is almost never as stable as charge +1, except in Ga-rich films with no In.", "r²SCAN": -0.16, "LAK": -0.16, "HSE06": -0.14}, {"member": "cell 3, site 105, from a later search, Ga 41 (4 O)", "note": "Its form is shallow in r²SCAN, and may ionise in a larger cell. Its form is of a sort that in HSE06 is almost never as stable as charge +1, except in Ga-rich films with no In.", "r²SCAN": -0.16, "HSE06": -0.19}, {"member": "cell 5, site 83, Ga 47 (3 O)", "note": "Its form is shallow in r²SCAN, and may ionise in a larger cell. Its form lies over another that a wider search found at its site. Its form is of a sort that in HSE06 is almost never as stable as charge +1, except in Ga-rich films with no In.", "r²SCAN": -0.74, "LAK": -0.82, "HSE06": -0.78}]}, {"quantity": "the Zn 2p shift of the nearest metal to an H on metal at charge −1 (with two electrons trapped on metals), with the hole, in eV", "methods_and_checks": ["Plane-wave PAW DFT in VASP 6.6.1, with the potentials In_d, Ga_d_GW, Zn, O and H, at 450 eV, in a periodic amorphous cell of about 72 metal atoms, made self-consistent at the one k-point (¼, ¼, ¼). Each run begins with a rough one in PBEsol, which in a charged cell gives a BRMIX warning, as it starts from neutral atoms. Every run is a single point at a structure that r²SCAN relaxed in our DFT code, in a cell that a learned potential had quenched. A defect's structure is a minimum from a search about one site. It needn't be the lowest there, nor its charge the stable one. The cell has one defect for about 100 O, and a uniform background cancels any charge. Its O are matched to the perfect film's by the least movement, which also names any vacant site, and a distance from the defect is from the nearest of that site and its H. r²SCAN and LAK are meta-GGAs, and HSE06 is a screened hybrid. A shift is a core electron's binding energy, as XPS sees it, less its element's mean in the perfect cell. An initial-state shift has no hole, and is that of the depth of r²SCAN's 1s level, for the metals too. A shift with the hole comes from the cost in total energy of taking an electron from one atom's O 1s, In 3d, Ga 2p or Zn 2p shell and out of the cell, while the valence electrons relax, without spin, and the atoms and the other core electrons are held. That cost less the 1s level's depth is set against its mean over eight O, or two atoms of that metal, drawn at random from the perfect cell, and the difference is added to the initial-state shift. A defect's cell is aligned with the perfect one on the levels of the half of the atoms that lie furthest from the defect. The atoms described are any hydroxyl's O, the nearest metal to any H on metal and, where electrons are trapped, the nearby metal or pair of metals whose spheres gain most s electrons in r²SCAN. Beside an H, those must also match the metals that hold the electrons in our DFT code. If that leaves no O or no metal, the most changed one is added, which is that within 4 Å whose 1s level the defect moves most, up or down. In, Ga and Zn count as bonded to O within 2.65, 2.35 and 2.5 Å, and to H within 2.45, 2.2 and 2.25, and H to O within 1.3. An initial-state shift can have the wrong sign beside a defect: in our first 450 or so defects, r²SCAN's hole added 0.4 to 1.0 eV at a hydroxyl, and took 0.3 to 1.0 eV from a metal with trapped electrons, 0.2 ± 0.1 from a hydride's metal and 0.1 ± 0.2 from an O beside a vacancy. Beside a charged defect that was alone, with no free carriers, the shifts would be roughly 0.2 eV higher for each positive charge and lower for each negative one, which can be 100% of them, and that isn't added. The few drawn atoms leave the zero of the shifts with a hole unsure by about 0.04 eV, or 8% of a shift of 0.5 eV. In five defects' cells, a cutoff of 600 eV or four k-points moved r²SCAN's shifts by at most 0.01 eV, or 2% of their mean size. Between gases, such shifts were within about 5% of those of PySCF with all electrons, though each metal had only two or three gases. No larger cell was tried, and no second code has repeated a film. Against hydroxyls' measured O 1s shifts in eight crystalline hydroxides and oxyhydroxides, r²SCAN's were 14% (0.16 eV) off on average, mostly too small, which passes our bar of 25%. LAK's and HSE06's were 12% off. In amorphous InGaZnO₄, ZnGa₂O₄ and ZnAl₂O₄, seven separations of O 1s from a metal's line, less the same in that metal's own oxide, were 92% (0.23 eV) off in r²SCAN, which misses that bar, though the sources themselves scatter by 0.1 to 0.3 eV. The shifts of metal–metal bonds in GaSe and InSe had the right sign and were 33% too small, but are too few for a test. No shift at a vacancy or a hydride was checked."], "members": [{"member": "cell 1, site 108, from a later search, Zn 62 (4 O and 1 H)", "note": "Its form is shallow in r²SCAN, and may ionise in a larger cell. Its form lies over another that a wider search found at its site. Its form is of a sort that in HSE06 is almost never as stable as charge +1, except in Ga-rich films with no In.", "r²SCAN": -0.32, "LAK": -0.33, "HSE06": -0.36}, {"note": "Its form is shallow in r²SCAN, and may ionise in a larger cell. Its form lies over another that a wider search found at its site. Its form is of a sort that in HSE06 is almost never as stable as charge +1, except in Ga-rich films with no In.", "r²SCAN": -0.18, "LAK": -0.22, "HSE06": -0.21}, {"member": "cell 2, site 151, Zn 64 (3 O and 1 H)", "note": "Its form is of a sort that in HSE06 is almost never as stable as charge +1, except in Ga-rich films with no In.", "r²SCAN": 0.18, "HSE06": 0.18}, {"member": "cell 2, site 94, Zn 62 (3 O and 1 H)", "note": "Its form is shallow in r²SCAN, and may ionise in a larger cell. Its form lies over another that a wider search found at its site. Its form is of a sort that in HSE06 is almost never as stable as charge +1, except in Ga-rich films with no In.", "r²SCAN": -0.58, "LAK": -0.66, "HSE06": -0.65}, {"member": "cell 2, site 94, from a later search, Zn 62 (3 O and 1 H)", "note": "Its form is shallow in r²SCAN, and may ionise in a larger cell. Its form lies over another that a wider search found at its site. Its form is of a sort that in HSE06 is almost never as stable as charge +1, except in Ga-rich films with no In.", "r²SCAN": -0.5, "LAK": -0.56, "HSE06": -0.57}, {"member": "cell 3, site 114, from a later search, Zn 57 (4 O and 1 H)", "note": "Its form is shallow in r²SCAN, and may ionise in a larger cell. Its form lies over another that a wider search found at its site. Its form is of a sort that in HSE06 is almost never as stable as charge +1, except in Ga-rich films with no In.", "r²SCAN": -0.27, "LAK": -0.29, "HSE06": -0.31}, {"member": "cell 5, site 83, Zn 48 (4 O and 1 H)", "note": "Its form is shallow in r²SCAN, and may ionise in a larger cell. Its form lies over another that a wider search found at its site. Its form is of a sort that in HSE06 is almost never as stable as charge +1, except in Ga-rich films with no In.", "r²SCAN": -0.51, "LAK": -0.54, "HSE06": -0.55}, {"member": "cell 5, site 89, Zn 66 (3 O and 1 H)", "note": "Its form is shallow in r²SCAN, and may ionise in a larger cell. Its form lies over another that a wider search found at its site. Its form is of a sort that in HSE06 is almost never as stable as charge +1, except in Ga-rich films with no In.", "r²SCAN": 0.69, "LAK": 0.66, "HSE06": 0.72}, {"member": "cell 6, site 143, Zn 55 (3 O and 1 H)", "note": "Its form is shallow in r²SCAN, and may ionise in a larger cell. Its form lies over another that a wider search found at its site. Its form is of a sort that in HSE06 is almost never as stable as charge +1, except in Ga-rich films with no In.", "LAK": 0.09}, {"member": "cell 6, site 143, from a later search, Zn 55 (3 O and 1 H)", "note": "Its form is of a sort that in HSE06 is almost never as stable as charge +1, except in Ga-rich films with no In.", "r²SCAN": 0.11, "LAK": 0.05, "HSE06": 0.1}]}, {"quantity": "the Zn 2p shift of the nearest metal to an H on metal at charge +1, with the hole, in eV", "methods_and_checks": ["Plane-wave PAW DFT in VASP 6.6.1, with the potentials In_d, Ga_d_GW, Zn, O and H, at 450 eV, in a periodic amorphous cell of about 72 metal atoms, made self-consistent at the one k-point (¼, ¼, ¼). Each run begins with a rough one in PBEsol, which in a charged cell gives a BRMIX warning, as it starts from neutral atoms. Every run is a single point at a structure that r²SCAN relaxed in our DFT code, in a cell that a learned potential had quenched. A defect's structure is a minimum from a search about one site. It needn't be the lowest there, nor its charge the stable one. The cell has one defect for about 100 O, and a uniform background cancels any charge. Its O are matched to the perfect film's by the least movement, which also names any vacant site, and a distance from the defect is from the nearest of that site and its H. r²SCAN and LAK are meta-GGAs, and HSE06 is a screened hybrid. A shift is a core electron's binding energy, as XPS sees it, less its element's mean in the perfect cell. An initial-state shift has no hole, and is that of the depth of r²SCAN's 1s level, for the metals too. A shift with the hole comes from the cost in total energy of taking an electron from one atom's O 1s, In 3d, Ga 2p or Zn 2p shell and out of the cell, while the valence electrons relax, without spin, and the atoms and the other core electrons are held. That cost less the 1s level's depth is set against its mean over eight O, or two atoms of that metal, drawn at random from the perfect cell, and the difference is added to the initial-state shift. A defect's cell is aligned with the perfect one on the levels of the half of the atoms that lie furthest from the defect. The atoms described are any hydroxyl's O, the nearest metal to any H on metal and, where electrons are trapped, the nearby metal or pair of metals whose spheres gain most s electrons in r²SCAN. Beside an H, those must also match the metals that hold the electrons in our DFT code. If that leaves no O or no metal, the most changed one is added, which is that within 4 Å whose 1s level the defect moves most, up or down. In, Ga and Zn count as bonded to O within 2.65, 2.35 and 2.5 Å, and to H within 2.45, 2.2 and 2.25, and H to O within 1.3. An initial-state shift can have the wrong sign beside a defect: in our first 450 or so defects, r²SCAN's hole added 0.4 to 1.0 eV at a hydroxyl, and took 0.3 to 1.0 eV from a metal with trapped electrons, 0.2 ± 0.1 from a hydride's metal and 0.1 ± 0.2 from an O beside a vacancy. Beside a charged defect that was alone, with no free carriers, the shifts would be roughly 0.2 eV higher for each positive charge and lower for each negative one, which can be 100% of them, and that isn't added. The few drawn atoms leave the zero of the shifts with a hole unsure by about 0.04 eV, or 8% of a shift of 0.5 eV. In five defects' cells, a cutoff of 600 eV or four k-points moved r²SCAN's shifts by at most 0.01 eV, or 2% of their mean size. Between gases, such shifts were within about 5% of those of PySCF with all electrons, though each metal had only two or three gases. No larger cell was tried, and no second code has repeated a film. Against hydroxyls' measured O 1s shifts in eight crystalline hydroxides and oxyhydroxides, r²SCAN's were 14% (0.16 eV) off on average, mostly too small, which passes our bar of 25%. LAK's and HSE06's were 12% off. In amorphous InGaZnO₄, ZnGa₂O₄ and ZnAl₂O₄, seven separations of O 1s from a metal's line, less the same in that metal's own oxide, were 92% (0.23 eV) off in r²SCAN, which misses that bar, though the sources themselves scatter by 0.1 to 0.3 eV. The shifts of metal–metal bonds in GaSe and InSe had the right sign and were 33% too small, but are too few for a test. No shift at a vacancy or a hydride was checked."], "members": [{"member": "cell 1, site 118, Zn 59 (3 O and 1 H)", "r²SCAN": 0.83, "LAK": 0.88, "HSE06": 0.83}, {"member": "cell 4, site 84, Zn 65 (3 O and 1 H)", "note": "Its form leaves a lasting rearrangement of the film.", "r²SCAN": 0.38, "LAK": 0.36, "HSE06": 0.35}, {"member": "cell 5, site 89, Zn 66 (3 O and 1 H)", "r²SCAN": 0.55, "LAK": 0.54, "HSE06": 0.57}, {"member": "cell 6, site 122, Zn 52 (3 O and 1 H)", "r²SCAN": 0.41, "LAK": 0.38, "HSE06": 0.42}, {"member": "cell 6, site 143, Zn 64 (3 O and 1 H)", "r²SCAN": 0.74, "LAK": 0.76, "HSE06": 0.78}, {"member": "cell 6, site 78, Zn 67 (3 O and 1 H)", "r²SCAN": 0.41, "LAK": 0.37, "HSE06": 0.41}], "agreement": {"margin": 0.05, "all methods": {"on_each_member's_sign": {"agree": 6, "disagree": 0}, "on_each_pair's_order": {"agree": 11, "disagree": 0, "too_close_to_tell": 4}}, "LAK against r²SCAN": {"on_each_member's_sign": {"agree": 6, "disagree": 0}, "on_each_pair's_order": {"agree": 12, "disagree": 0, "too_close_to_tell": 3}, "mean_difference": -0.005, "mean_absolute_difference_as_percent_of_the_mean_size": 5.1, "mean_absolute_difference_in_changes_between_members_as_percent_of_their_mean_size": 18.0}, "HSE06 against r²SCAN": {"on_each_member's_sign": {"agree": 6, "disagree": 0}, "on_each_pair's_order": {"agree": 11, "disagree": 0, "too_close_to_tell": 4}, "mean_difference": 0.00667, "mean_absolute_difference_as_percent_of_the_mean_size": 3.0, "mean_absolute_difference_in_changes_between_members_as_percent_of_their_mean_size": 12.4}}}, {"quantity": "the In 3d shift of the nearest metal to an H on metal at charge +1, with the hole, in eV", "methods_and_checks": ["Plane-wave PAW DFT in VASP 6.6.1, with the potentials In_d, Ga_d_GW, Zn, O and H, at 450 eV, in a periodic amorphous cell of about 72 metal atoms, made self-consistent at the one k-point (¼, ¼, ¼). Each run begins with a rough one in PBEsol, which in a charged cell gives a BRMIX warning, as it starts from neutral atoms. Every run is a single point at a structure that r²SCAN relaxed in our DFT code, in a cell that a learned potential had quenched. A defect's structure is a minimum from a search about one site. It needn't be the lowest there, nor its charge the stable one. The cell has one defect for about 100 O, and a uniform background cancels any charge. Its O are matched to the perfect film's by the least movement, which also names any vacant site, and a distance from the defect is from the nearest of that site and its H. r²SCAN and LAK are meta-GGAs, and HSE06 is a screened hybrid. A shift is a core electron's binding energy, as XPS sees it, less its element's mean in the perfect cell. An initial-state shift has no hole, and is that of the depth of r²SCAN's 1s level, for the metals too. A shift with the hole comes from the cost in total energy of taking an electron from one atom's O 1s, In 3d, Ga 2p or Zn 2p shell and out of the cell, while the valence electrons relax, without spin, and the atoms and the other core electrons are held. That cost less the 1s level's depth is set against its mean over eight O, or two atoms of that metal, drawn at random from the perfect cell, and the difference is added to the initial-state shift. A defect's cell is aligned with the perfect one on the levels of the half of the atoms that lie furthest from the defect. The atoms described are any hydroxyl's O, the nearest metal to any H on metal and, where electrons are trapped, the nearby metal or pair of metals whose spheres gain most s electrons in r²SCAN. Beside an H, those must also match the metals that hold the electrons in our DFT code. If that leaves no O or no metal, the most changed one is added, which is that within 4 Å whose 1s level the defect moves most, up or down. In, Ga and Zn count as bonded to O within 2.65, 2.35 and 2.5 Å, and to H within 2.45, 2.2 and 2.25, and H to O within 1.3. An initial-state shift can have the wrong sign beside a defect: in our first 450 or so defects, r²SCAN's hole added 0.4 to 1.0 eV at a hydroxyl, and took 0.3 to 1.0 eV from a metal with trapped electrons, 0.2 ± 0.1 from a hydride's metal and 0.1 ± 0.2 from an O beside a vacancy. Beside a charged defect that was alone, with no free carriers, the shifts would be roughly 0.2 eV higher for each positive charge and lower for each negative one, which can be 100% of them, and that isn't added. The few drawn atoms leave the zero of the shifts with a hole unsure by about 0.04 eV, or 8% of a shift of 0.5 eV. In five defects' cells, a cutoff of 600 eV or four k-points moved r²SCAN's shifts by at most 0.01 eV, or 2% of their mean size. Between gases, such shifts were within about 5% of those of PySCF with all electrons, though each metal had only two or three gases. No larger cell was tried, and no second code has repeated a film. Against hydroxyls' measured O 1s shifts in eight crystalline hydroxides and oxyhydroxides, r²SCAN's were 14% (0.16 eV) off on average, mostly too small, which passes our bar of 25%. LAK's and HSE06's were 12% off. In amorphous InGaZnO₄, ZnGa₂O₄ and ZnAl₂O₄, seven separations of O 1s from a metal's line, less the same in that metal's own oxide, were 92% (0.23 eV) off in r²SCAN, which misses that bar, though the sources themselves scatter by 0.1 to 0.3 eV. The shifts of metal–metal bonds in GaSe and InSe had the right sign and were 33% too small, but are too few for a test. No shift at a vacancy or a hydride was checked."], "members": [{"member": "cell 1, site 163, In 20 (4 O and 1 H)", "r²SCAN": 0.8, "LAK": 0.82, "HSE06": 0.86}, {"LAK": 0.2}, {"member": "cell 2, site 94, In 4 (5 O and 1 H)", "note": "Its form relaxes to another structure in HSE06.", "r²SCAN": -0.05, "LAK": -0.04, "HSE06": -0.08}, {"member": "cell 3, site 114, In 18 (5 O and 1 H)", "r²SCAN": 0.32, "LAK": 0.37, "HSE06": 0.34}, {"member": "cell 4, site 101, In 13 (4 O and 1 H)", "note": "Its form relaxes to another structure in HSE06.", "r²SCAN": 0.07, "LAK": 0.04, "HSE06": 0.07}, {"member": "cell 4, site 110, In 8 (4 O and 1 H)", "note": "Its form leaves a lasting rearrangement of the film.", "r²SCAN": 0.19, "LAK": 0.16, "HSE06": 0.2}, {"member": "cell 5, site 82, In 24 (5 O and 1 H)", "r²SCAN": 0.24, "LAK": 0.24, "HSE06": 0.26}]}, {"quantity": "the In 3d shift of the nearest metal to an H on metal at charge −1 (with two electrons trapped on metals), with the hole, in eV", "methods_and_checks": ["Plane-wave PAW DFT in VASP 6.6.1, with the potentials In_d, Ga_d_GW, Zn, O and H, at 450 eV, in a periodic amorphous cell of about 72 metal atoms, made self-consistent at the one k-point (¼, ¼, ¼). Each run begins with a rough one in PBEsol, which in a charged cell gives a BRMIX warning, as it starts from neutral atoms. Every run is a single point at a structure that r²SCAN relaxed in our DFT code, in a cell that a learned potential had quenched. A defect's structure is a minimum from a search about one site. It needn't be the lowest there, nor its charge the stable one. The cell has one defect for about 100 O, and a uniform background cancels any charge. Its O are matched to the perfect film's by the least movement, which also names any vacant site, and a distance from the defect is from the nearest of that site and its H. r²SCAN and LAK are meta-GGAs, and HSE06 is a screened hybrid. A shift is a core electron's binding energy, as XPS sees it, less its element's mean in the perfect cell. An initial-state shift has no hole, and is that of the depth of r²SCAN's 1s level, for the metals too. A shift with the hole comes from the cost in total energy of taking an electron from one atom's O 1s, In 3d, Ga 2p or Zn 2p shell and out of the cell, while the valence electrons relax, without spin, and the atoms and the other core electrons are held. That cost less the 1s level's depth is set against its mean over eight O, or two atoms of that metal, drawn at random from the perfect cell, and the difference is added to the initial-state shift. A defect's cell is aligned with the perfect one on the levels of the half of the atoms that lie furthest from the defect. The atoms described are any hydroxyl's O, the nearest metal to any H on metal and, where electrons are trapped, the nearby metal or pair of metals whose spheres gain most s electrons in r²SCAN. Beside an H, those must also match the metals that hold the electrons in our DFT code. If that leaves no O or no metal, the most changed one is added, which is that within 4 Å whose 1s level the defect moves most, up or down. In, Ga and Zn count as bonded to O within 2.65, 2.35 and 2.5 Å, and to H within 2.45, 2.2 and 2.25, and H to O within 1.3. An initial-state shift can have the wrong sign beside a defect: in our first 450 or so defects, r²SCAN's hole added 0.4 to 1.0 eV at a hydroxyl, and took 0.3 to 1.0 eV from a metal with trapped electrons, 0.2 ± 0.1 from a hydride's metal and 0.1 ± 0.2 from an O beside a vacancy. Beside a charged defect that was alone, with no free carriers, the shifts would be roughly 0.2 eV higher for each positive charge and lower for each negative one, which can be 100% of them, and that isn't added. The few drawn atoms leave the zero of the shifts with a hole unsure by about 0.04 eV, or 8% of a shift of 0.5 eV. In five defects' cells, a cutoff of 600 eV or four k-points moved r²SCAN's shifts by at most 0.01 eV, or 2% of their mean size. Between gases, such shifts were within about 5% of those of PySCF with all electrons, though each metal had only two or three gases. No larger cell was tried, and no second code has repeated a film. Against hydroxyls' measured O 1s shifts in eight crystalline hydroxides and oxyhydroxides, r²SCAN's were 14% (0.16 eV) off on average, mostly too small, which passes our bar of 25%. LAK's and HSE06's were 12% off. In amorphous InGaZnO₄, ZnGa₂O₄ and ZnAl₂O₄, seven separations of O 1s from a metal's line, less the same in that metal's own oxide, were 92% (0.23 eV) off in r²SCAN, which misses that bar, though the sources themselves scatter by 0.1 to 0.3 eV. The shifts of metal–metal bonds in GaSe and InSe had the right sign and were 33% too small, but are too few for a test. No shift at a vacancy or a hydride was checked."], "members": [{"member": "cell 3, site 105, from a later search, In 19 (5 O and 1 H)", "note": "Its form is shallow in r²SCAN, and may ionise in a larger cell. Its form is of a sort that in HSE06 is almost never as stable as charge +1, except in Ga-rich films with no In.", "r²SCAN": -0.44, "LAK": -0.45, "HSE06": -0.48}, {"member": "cell 3, site 114, In 18 (5 O and 1 H)", "note": "Its form is shallow in r²SCAN, and may ionise in a larger cell. Its form lies over another that a wider search found at its site. Its form is of a sort that in HSE06 is almost never as stable as charge +1, except in Ga-rich films with no In.", "r²SCAN": 0.06, "LAK": 0.1, "HSE06": 0.07}, {"member": "cell 4, site 101, In 13 (4 O and 1 H)", "note": "Its form is shallow in r²SCAN, and may ionise in a larger cell. Its form lies over another that a wider search found at its site. Its form is of a sort that in HSE06 is almost never as stable as charge +1, except in Ga-rich films with no In.", "r²SCAN": -0.04, "LAK": -0.06, "HSE06": -0.05}, {"member": "cell 4, site 110, In 14 (4 O and 1 H)", "note": "Its form is of a sort that in HSE06 is almost never as stable as charge +1, except in Ga-rich films with no In.", "r²SCAN": -0.36, "LAK": -0.39, "HSE06": -0.41}, {"member": "cell 5, site 82, In 6 (4 O and 1 H)", "note": "Its form is shallow in r²SCAN, and may ionise in a larger cell. Its form is of a sort that in HSE06 is almost never as stable as charge +1, except in Ga-rich films with no In.", "r²SCAN": -0.05, "LAK": -0.1, "HSE06": -0.05}], "agreement": {"margin": 0.05, "all methods": {"on_each_member's_sign": {"agree": 3, "disagree": 0, "too_close_to_tell": 2}, "on_each_pair's_order": {"agree": 9, "disagree": 0, "too_close_to_tell": 1}}, "LAK against r²SCAN": {"on_each_member's_sign": {"agree": 3, "disagree": 0, "too_close_to_tell": 2}, "on_each_pair's_order": {"agree": 9, "disagree": 0, "too_close_to_tell": 1}, "mean_difference": -0.014, "mean_absolute_difference_as_percent_of_the_mean_size": 15.8, "mean_absolute_difference_in_changes_between_members_as_percent_of_their_mean_size": 15.2}, "HSE06 against r²SCAN": {"on_each_member's_sign": {"agree": 3, "disagree": 0, "too_close_to_tell": 2}, "on_each_pair's_order": {"agree": 9, "disagree": 0, "too_close_to_tell": 1}, "mean_difference": -0.018, "mean_absolute_difference_as_percent_of_the_mean_size": 11.6, "mean_absolute_difference_in_changes_between_members_as_percent_of_their_mean_size": 12.1}}}]}